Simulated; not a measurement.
{"material": "amorphous C₄₆Si₂₄H₁₉N₁₁ at 2.777 g/cm³", "nominal_atomic_percent": {"C": 46.0, "H": 19.0, "N": 11.0, "Si": 24.0}, "how_its_cells_were_made": "Learned potentials (NEPs) cooled 6 melts of about 113 atoms (starting temperature 4000 K) at 8.8 to 35 K/ps, at the stated density. Of several coolings of each, the amorphous one of lowest energy was annealed by the learned potential PET-MAD. The amorphous ones were 6 from NEP89. VASP, in r²SCAN+rVV10 without spin, then relaxed each glass's atoms at 0 K. Springs hindered gas molecules from forming while it was hot. The density is an input. So fast a quench leaves far more dangling bonds than a real film has, and the composition may really crystallise or unmix.", "cell": "Number 5 of 6. One cell's values scatter about the glass's.", "atoms_in_the_cell": {"C": 52, "H": 22, "N": 12, "Si": 27}, "structure": {"method": "A learned potential's quench, last relaxed in r²SCAN+rVV10 by our DFT code.", "cubic_cell_side_angstrom": 9.798, "positions_angstrom": {"C": [[2.11, 7.46, 6.63], [1.71, 2.11, 4.0], [3.02, 4.99, 3.36], [5.38, 1.95, 3.62], [4.42, 9.2, 9.71], [0.79, 0.1, 2.41], [3.03, 9.21, 9.17], [9.26, 1.62, 3.74], [3.09, 6.26, 4.18], [8.76, 9.45, 6.13], [2.13, 5.26, 0.27], [5.71, 7.14, 2.46], [8.57, 6.64, 2.56], [2.97, 2.75, 1.49], [9.2, 9.46, 1.81], [1.06, 1.74, 5.4], [3.31, 9.66, 3.02], [2.0, 7.2, 3.72], [4.86, 0.75, 0.51], [7.76, 8.1, 0.39], [2.05, 7.68, 2.27], [1.95, 9.19, 2.42], [0.76, 7.72, 5.91], [0.74, 1.56, 2.94], [5.76, 0.66, 7.53], [6.92, 4.98, 9.35], [3.0, 6.38, 9.39], [8.12, 8.03, 1.94], [8.17, 7.12, 6.37], [9.47, 6.7, 6.27], [5.69, 7.15, 8.01], [5.6, 6.43, 1.31], [5.9, 1.07, 6.13], [0.97, 7.67, 4.44], [0.3, 9.14, 6.25], [8.01, 1.73, 3.03], [6.78, 1.29, 3.87], [1.21, 0.48, 6.44], [4.79, 3.32, 8.85], [3.3, 9.79, 4.57], [7.79, 8.45, 6.14], [8.24, 0.95, 1.69], [0.19, 4.42, 2.56], [5.38, 4.66, 9.46], [9.43, 1.67, 5.07], [2.47, 0.63, 9.06], [6.76, 8.24, 2.65], [5.06, 5.04, 1.13], [7.01, 1.27, 5.39], [5.56, 3.46, 3.8], [9.67, 5.75, 2.07], [8.38, 1.12, 5.97]], "H": [[4.56, 3.97, 3.86], [6.7, 0.24, 3.65], [0.23, 8.25, 3.91], [2.28, 0.28, 4.74], [7.01, 8.91, 0.32], [6.31, 9.17, 2.29], [3.08, 7.48, 1.96], [2.26, 0.2, 6.58], [4.04, 8.88, 2.73], [8.65, 6.8, 3.64], [3.47, 6.96, 0.38], [4.68, 8.33, 0.51], [6.95, 8.33, 3.73], [1.26, 5.39, 7.88], [4.89, 8.06, 4.99], [7.64, 6.05, 2.49], [8.38, 1.57, 6.96], [3.69, 3.53, 8.82], [7.47, 4.64, 0.46], [6.75, 8.75, 6.05], [6.26, 2.73, 1.35], [7.25, 0.61, 1.38]], "N": [[0.12, 3.09, 0.19], [8.3, 4.28, 4.82], [1.42, 4.52, 5.61], [1.68, 2.86, 7.98], [9.45, 0.59, 8.94], [3.7, 2.69, 6.06], [5.94, 5.94, 5.06], [3.82, 5.14, 6.99], [6.42, 4.25, 6.8], [0.64, 7.65, 9.48], [7.39, 2.42, 8.99], [9.16, 4.13, 7.56]], "Si": [[4.41, 5.92, 8.42], [6.3, 3.97, 2.15], [9.48, 4.89, 6.06], [2.07, 7.7, 8.53], [1.68, 3.98, 3.87], [8.41, 3.69, 3.16], [6.7, 6.79, 9.57], [4.16, 1.38, 2.26], [5.02, 8.91, 7.87], [7.6, 3.87, 8.11], [9.35, 8.91, 0.01], [0.87, 4.21, 8.76], [4.39, 1.42, 5.11], [4.71, 3.68, 7.02], [6.55, 6.28, 6.63], [8.73, 1.85, 0.08], [4.87, 6.78, 4.07], [2.65, 5.83, 5.96], [1.09, 6.58, 1.04], [1.06, 1.19, 8.16], [3.53, 8.57, 5.98], [3.5, 1.92, 9.77], [2.01, 2.98, 6.33], [1.04, 2.92, 1.63], [3.3, 4.59, 1.63], [5.86, 1.63, 8.99], [6.61, 4.33, 5.02]]}}, "density": {"method": "It's an input.", "g_per_cm3": 2.78}, "pressure": {"method": "The static pressure at that density, in r²SCAN+rVV10 by our DFT code.", "known_error": "It was within 1.5 GPa of VASP's in 19 films. It depends on the quench, and isn't a prediction of a deposited film's stress.", "gpa": 6.8}, "thermal_conductivity": {"method": "Calculated by the harmonic theory of Allen and Feldman, in r²SCAN+rVV10 without spin, by our plane-wave PAW DFT code. That relaxed the cell's atoms again at its volume, to 0.003 eV/Å, and found its force constants by perturbation theory, at 500 eV and the k-point (¼, ¼, ¼). They were interpolated to 4×4×4 wavevectors. The long-ranged forces of the Born charges are left out in this cell, where the filled and empty levels at that k-point, which may be a defect's, lie within 0.5 eV, and the levels there are smeared by 0.05 eV. A mode's diffusivity sums its couplings to the others by the heat flux, and we gave that sum's delta function a Gaussian's standard deviation of 2.2 meV, which is four spacings of the lower half of the modes. The modes have Bose–Einstein statistics, and the structure is frozen at every temperature. Anharmonicity, the long free paths of sound waves, any electrons' heat and a film's interfaces are left out.", "known_error": "It failed its check, and can read far too low. For 17 films of silicon nitride, silicon and carbon at room temperature, it gave a median 0.7 of the measured value, and 0.4 to 1.0 for eight in ten. It told them apart no better than one constant does. Hydrogenated silicon came out at a third of the measured value, and a bulk diamond-like carbon at under a tenth. Three carbon films read 0.8 to 1.5 at room temperature, and 0.4 to 0.9 at 100 K.", "cautions": ["Some of these results are doubtful; see the notes after them."], "at_300_k_w_per_m_k": 1.22, "along_x_y_and_z_at_300_k_w_per_m_k": [1.23, 1.2, 1.22], "by_temperature_w_per_m_k": {"100 K": 0.453, "150 K": 0.736, "200 K": 0.949, "250 K": 1.1, "300 K": 1.22, "400 K": 1.36, "500 K": 1.45, "600 K": 1.5}, "notes_on_the_results": {"cautions": ["In this cell, halving or doubling the Gaussian changes the value at 100 K by 23%."]}}, "run_times": ["r²SCAN+rVV10 relaxation, perturbation theory and Allen–Feldman sums in our DFT code (113 atoms): 435 s on 16 vCPUs (AMD EPYC)."]}